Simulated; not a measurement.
{"formula": "Rb2LiAlBi2", "space_group": "Ibam", "property": "Bader charges", "method": {"name": "r²SCAN+rVV10, with Bader's analysis of the density", "program": "our DFT code", "known_error": "In our tests on over 100 crystals, our DFT code's and VASP's mean charges of an element differed by 0.01 e in the median, and by about 0.3 e at most, in perchlorates, where our DFT code's match a calculation with all the electrons."}, "notes": ["A Bader charge is not an oxidation state: in a salt it's usually smaller, and in an alloy it also counts how the atoms share the space.", "Our own script averages the atoms' charges, and gives any maximum of the density on a bond between two like atoms of a non-metal or metalloid to those atoms.", "The values leave out spin–orbit coupling.", "The remaining notes are on the crystal's structure and ground state.", "The ground state's two gaps alone don't show whether spin–orbit coupling has inverted the bands.", "Without spin–orbit coupling, the gap in r²SCAN+rVV10 of a compound of Pb, Bi or Po can be far wider than the real one, as it is in PbTe and Bi₂Te₃.", "With spin–orbit coupling a gap in r²SCAN+rVV10 is usually too narrow, unless the bands are inverted, so it needn't be nearer the real one than the gap without."], "structure": {"cell": {"a": 6.965, "b": 16.604, "c": 6.961}, "sites": [["Rb", "8j", 0.2337, 0.1702, 0], ["Li", "4a", 0, 0, 0.25], ["Al", "4b", 0.5, 0, 0.25], ["Bi", "8j", 0.2282, 0.4066, 0]], "relaxed_in": "r²SCAN+rVV10", "starting_structure": "a calculated one, made by putting other elements into a structure from the Materials Project or the Crystallography Open Database and relaxing it with the learned potential PET-OMat"}, "values": {"mean_charges_e": {"Rb": 0.71, "Li": 0.87, "Al": 1.34, "Bi": -1.82}, "mean_basin_volumes_Å3": {"Rb": 31.9, "Li": 4.4, "Al": 13.8, "Bi": 59.6}}, "ground_state": {"method": "r²SCAN+rVV10", "program": "our DFT code", "energy_above_hull_meV_per_atom": 0, "magnetic_order": "none"}, "run_times": {"this_property": ["Our DFT code, r²SCAN+rVV10 single point with Bader charges (12 atoms, 120 k-points): 37 s on 4 vCPUs (Intel Xeon)."]}}